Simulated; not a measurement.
{"formula": "VRu4Ge3", "space_group": "I4/mmm", "property": "relaxed structure and formation energy", "method": {"name": "r²SCAN", "program": "dft", "known_error": "On magnetic metals in our tests, it missed measured formation enthalpies by 0.08 eV per atom and volumes by 2% on average. Its competing phases and elements may have used any of our builds. Put on one zero, their energies agreed within 0.13 meV per atom in nine of ten, but about one magnetic run in fifty ended in another state."}, "notes": ["A learned potential took the relaxation's first steps, and DFT finished it. No distortion of lower symmetry was looked for, except any that an order of spins or orbitals brings, so the crystal may be unstable against one.", "The hull is built from a list of measured and predicted phases of these elements, in the same method. Most of those were relaxed by a learned potential and then loosely by DFT, which in a few left the potential's cell as it was.", "In our tests the cohesive energies of 22 transition metals missed by 0.4 eV per atom on average, and a compound carries its elements' errors in proportion.", "The states at the Fermi level are averaged over about 0.1 eV.", "A label such as Ge1 counts that element's sites, in the structure's order.", "The formation energy is relative to bcc V, hcp Ru and diamond Ge.", "Our list of phases has no other structure of this formula, so none was compared.", "r²SCAN can give a metal moments that are too large, or that the real one lacks, and can choose the wrong order."], "caution": "Some of these results are doubtful; see the notes after them.", "values": {"formation_energy_eV_per_atom": -0.288, "energy_above_hull_meV_per_atom": 57, "cohesive_energy_eV_per_atom": 5.48, "band_gap_eV": 0.0, "states_at_fermi_level_per_eV_per_atom": 0.29, "unenhanced_sommerfeld_coefficient_mJ_per_K2_per_mol_of_atoms": 0.68, "density_g_per_cm3": 10.33, "volume_Å3_per_atom": 13.52, "magnetic_order": "antiferromagnetic", "kind_of_order_is_decided_in_this_method": true, "net_moment_μB_per_formula_unit": 0.0, "dimensions_of_bonding": 3, "is_polar": false, "nearest_neighbours_Å": {"Ru–Ge": 2.57, "V–Ru": 2.61}, "neighbours": {"V": "8 Ru at 2.61 Å and 6 Ge (2 at 2.97 and 4 at 3.00 Å)", "Ru": "6 Ge (2 at 2.57, 2 at 2.61 and 2 at 2.62 Å), 2 V at 2.61 Å and 6 Ru (1 at 2.99, 4 at 3.00 and 1 at 3.03 Å)", "Ge1": "8 Ru at 2.61 Å, 4 V at 3.00 Å and 2 Ge at 3.05 Å", "Ge2": "8 Ru (4 at 2.57 and 4 at 2.62 Å), 1 V at 2.97 Å and 5 Ge (4 at 3.00 and 1 at 3.05 Å)"}, "lowest_mixture_of_other_formulas": [{"formula": "Ru2VGe", "space_group": "Fm-3m", "share_of_atoms": 0.5, "formation_energy_eV_per_atom": -0.42, "structure_is_from": "the Materials Project"}, {"formula": "Ru2Ge3", "space_group": "Pbcn", "share_of_atoms": 0.417, "formation_energy_eV_per_atom": -0.326, "structure_is_from": "the Materials Project"}, {"formula": "Ru", "share_of_atoms": 0.083}], "energy_above_that_mixture_meV_per_atom": 57}, "structure": {"cell": {"a": 4.239, "c": 12.044}, "sites": [["V", "2a", 0, 0, 0], ["Ru", "8g", 0, 0.5, 0.1258], ["Ge", "2b", 0, 0, 0.5], ["Ge", "4e", 0, 0, 0.2464]], "relaxed_in": "r²SCAN", "before_relaxation": {"source": "a calculated one from the Alexandria database", "space_group": "I4/mmm", "cell": {"a": 4.279, "c": 12.147}, "sites": [["V", "2a", 0, 0, 0], ["Ru", "8g", 0, 0.5, 0.1248], ["Ge", "2b", 0, 0, 0.5], ["Ge", "4e", 0, 0, 0.2469]]}}, "notes_on_the_results": {"notes": ["A non-collinear magnetic order, of which none was calculated, is likely to be lower.", "Its electrons could fill whole bands, but these overlap the next by at least 0.86 eV."]}, "run_times": {"relaxation_and_ground_state": ["The learned potential PET-OMat, first guess at the structure, which DFT may not use (8 atoms): 6 s on 4 vCPUs (AMD EPYC).", "r²SCAN single point, 6 runs: from 5 s (8 atoms, 100 k-points, spin-polarised) to 39 s (8 atoms, 800 k-points, spin-polarised) on 4 vCPUs, summing to 98 s.", "r²SCAN single point, 6 runs (spin-polarised): from 7 s (16 atoms, 144 k-points, light settings) to 5.9 min (32 atoms, 288 k-points) on 16 vCPUs, summing to 11 min.", "r²SCAN relaxation, 3 runs (spin-polarised): from 8 s (8 atoms, 800 k-points, 4 steps) to 3.4 min (32 atoms, 96 k-points, 4 steps) on 16 vCPUs, summing to 3.7 min.", "r²SCAN single point with band energies (16 atoms, 576 k-points, bands at 121 k-points, spin-polarised): 63 s on 16 vCPUs (Intel Xeon).", "Together these used 4.2 vCPU-hours."]}}